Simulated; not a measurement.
{"formula": "ScZr11", "space_group": "P6/mmm", "property": "relaxed structure and formation energy", "method": {"name": "r²SCAN", "program": "dft", "known_error": "On alloys and other crystals with few anions or none in our tests, it missed measured formation enthalpies by 0.05 eV per atom and volumes by 1.5% on average. Its competing phases and elements may have used any of our builds. Put on one zero, their energies agreed within 0.13 meV per atom in nine of ten, but about one magnetic run in fifty ended in another state."}, "notes": ["A learned potential took the relaxation's first steps, and DFT finished it. No distortion of lower symmetry was looked for, except any that an order of spins or orbitals brings, so the crystal may be unstable against one.", "The hull is built from a list of measured and predicted phases of these elements, in the same method. Most of those were relaxed by a learned potential and then loosely by DFT, which in a few left the potential's cell as it was.", "In our tests the cohesive energies of 22 transition metals missed by 0.4 eV per atom on average, and a compound carries its elements' errors in proportion.", "The states at the Fermi level are averaged over about 0.1 eV.", "A label such as Zr1 counts that element's sites, in the structure's order.", "The formation energy is relative to hcp Sc (ferromagnetic in r²SCAN, unlike the real metal; the moments lower that metal by about 40 meV per Sc atom) and ω-Zr (lower in r²SCAN than its usual form).", "Our list of phases has no other structure of this formula, so none was compared."], "structure": {"cell": {"a": 10.136, "c": 3.154}, "sites": [["Sc", "1a", 0, 0, 0], ["Zr", "2c", "1/3", "2/3", 0], ["Zr", "3f", 0.5, 0, 0], ["Zr", "6m", 0.1723, 0.3446, 0.5]], "relaxed_in": "r²SCAN", "before_relaxation": {"source": "a calculated one from the Alexandria database", "space_group": "P6/mmm", "cell": {"a": 10.133, "c": 3.148}, "sites": [["Sc", "1a", 0, 0, 0], ["Zr", "2c", "1/3", "2/3", 0], ["Zr", "3f", 0.5, 0, 0], ["Zr", "6m", 0.1717, 0.3434, 0.5]]}}, "values": {"formation_energy_eV_per_atom": 0.045, "energy_above_hull_meV_per_atom": 60, "cohesive_energy_eV_per_atom": 5.51, "band_gap_eV": 0.0, "states_at_fermi_level_per_eV_per_atom": 0.87, "unenhanced_sommerfeld_coefficient_mJ_per_K2_per_mol_of_atoms": 2.05, "density_g_per_cm3": 6.2, "volume_Å3_per_atom": 23.39, "magnetic_order": "none", "dimensions_of_bonding": 3, "is_polar": false, "nearest_neighbours_Å": {"Zr–Zr": 2.93, "Sc–Sc": 3.15}, "neighbours": {"Sc": "2 Sc at 3.15 Å and 12 Zr at 3.41 Å", "Zr1": "11 Zr (3 at 2.93, 2 at 3.15 and 6 at 3.24 Å)", "Zr2": "12 Zr (2 at 2.93, 2 at 3.15 and 8 at 3.28 Å) [cuboctahedron]", "Zr3": "10 Zr at 3.02 to 3.28 Å and 2 Sc at 3.41 Å [anticuboctahedron]"}, "lowest_mixture_of_other_formulas": [{"formula": "ScZr8", "space_group": "P6/mmm", "share_of_atoms": 0.75, "formation_energy_eV_per_atom": -0.02, "structure_is_by_analogy": true}, {"formula": "Zr", "share_of_atoms": 0.25}], "energy_above_that_mixture_meV_per_atom": 60}, "notes_on_the_results": {"notes": ["The relaxed crystal is itself among the listed phases, one from Alexandria.", "No lower state came from starting with parallel or opposed spins."]}, "run_times": {"relaxation_and_ground_state": ["The learned potential PET-MAD, first guess at the structure, which DFT may not use (12 atoms): 8 s on 4 vCPUs (Intel Xeon).", "r²SCAN single point, 15 runs: from 8 s (12 atoms, 192 k-points, light settings) to 2.2 min (24 atoms, 96 k-points, spin-polarised, light settings) on 4 vCPUs, summing to 7.5 min.", "r²SCAN single point, 2 runs (spin-polarised, light settings): 29 s (12 atoms, 176 k-points) and 52 s (24 atoms, 96 k-points) on 16 vCPUs (AMD EPYC).", "r²SCAN relaxation (12 atoms, 192 k-points, 4 steps): 9 s on 16 vCPUs (AMD EPYC).", "r²SCAN single point with band energies (12 atoms, 208 k-points, bands at 112 k-points): 26 s on 4 vCPUs (AMD EPYC 9R45).", "Together these used 56 vCPU-minutes."]}}